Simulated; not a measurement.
{"formula": "Cr2GeC", "space_group": "P6_3/mmc", "property": "surface energy and work function", "of": {"face": "(0 0 0 1)", "termination": "half a plane of Ge, with Cr at 1.99 Å beneath it as cut"}, "method": {"name": "r²SCAN on a slab", "program": "dft", "known_error": "In our r²SCAN tests on four faces of Fe and Ni, work functions were 0.25 to 1.0 eV too low, and Fe's mean surface energy matched measurement; other magnets' are untested."}, "notes": ["The slab was started in the crystal's magnetic order, and no other was tried at the face.", "The surface stress is rough: in our test on one face of a metal, it went from 0.8 to 1.9 N/m with the mesh and the thickness.", "The moments are sizes, for each element's outermost atoms, however deep those lie. Each is within a sphere whose radius is about 0.4 of its atom's shortest bond, so a change in that bond at the face changes the value by that alone.", "The cut leaves half of one plane on each side, and a face that ends in a whole plane can have very different values.", "The cut breaks 37.9 Cr–Ge (2.64 Å) bonds per nm², for the two new faces together.", "The slab is bare and stoichiometric. A learned potential (PET-OMat) chose its cut and starting positions, from which r²SCAN relaxed it. A reconstruction may have been missed, and no other thickness was tried.", "The remaining notes are on the crystal's structure and ground state.", "r²SCAN can give a metal moments that are too large, or that the real one lacks, and can choose the wrong order."], "structure": {"cell": {"a": 3.024, "c": 12.039}, "sites": [["Cr", "4f", "1/3", "2/3", 0.585], ["Ge", "2c", "1/3", "2/3", 0.25], ["C", "2a", 0, 0, 0]], "relaxed_in": "r²SCAN", "starting_structure": "a calculated one from the Materials Project", "slab": {"atoms": 16, "thickness_A": 12.0, "surface_cell": {"a": 3.02, "b": 5.24, "gamma": 90.0}}}, "values": {"surface_energy_J_per_m2": 1.98, "work_function_eV": 5.32, "tensile_surface_stress_averaged_over_directions_N_per_m": 2.4, "outer_atoms_move_out_from_slab_middle_A": {"Ge": 0.01}, "moment_within_spheres_of_topmost_atoms_μB": {"Cr": {"least": 1.78, "greatest": 2.47}}, "their_moment_within_spheres_in_the_crystal_μB": {"Cr": 1.94}}, "ground_state": {"method": "r²SCAN", "program": "dft", "energy_above_hull_meV_per_atom": 0, "magnetic_order": "antiferromagnetic"}, "notes_on_the_results": {"notes": ["Another cut of this face gives 1.87 J/m², as the mean of its two sides."]}, "run_times": {"this_property": ["The learned potential PET-OMat, first guess at the structure, which DFT may not use (8 atoms): 9 s on 4 vCPUs (AMD EPYC).", "The learned potential PET-OMat, screening and relaxations of candidate slabs, 3 runs (at most 96 atoms): from 34 s (1 face) to 4.0 min (13 faces) on 16 vCPUs, summing to 5.6 min.", "r²SCAN relaxation in a fixed cell, 5 runs (spin-polarised, cell with vacuum): from 18 s (8 atoms, 144 k-points, 6 steps) to 5.7 min (40 atoms, 36 k-points, 7 steps) on 16 vCPUs, summing to 9.8 min.", "r²SCAN single point, 7 runs (spin-polarised): from 16 s (8 atoms, 1,944 k-points) to 4.7 min (40 atoms, 90 k-points, cell with vacuum) on 16 vCPUs (AMD EPYC), summing to 12 min.", "r²SCAN single point, 2 runs (8 atoms, 324 k-points, spin-polarised, cell with vacuum): 42 to 45 s each on 4 vCPUs (AMD EPYC).", "Together these used 7.3 vCPU-hours.", "These runs were for 5 cuts of its faces together."]}}